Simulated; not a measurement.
{"material": "amorphous SiO₂/largely crystalline HfO₂ with an oxide layer of 50% P and 50% Zr", "family": "dipole layers between amorphous silica and largely crystalline hafnia", "design": {"dopant": "Zr", "codopant": "P", "share": 50}, "added_cations_1e14_per_cm2": {"P": 3.63, "Zr": 3.63}, "method": "Learned potentials made this structure. NEP89 quenched the two films, and PET-MAD relaxed them, and then, with every mass set to 25 u, melted the middle of the stack at 5000 K, held it at 3200 K for 4.5 ps, cooled it to 1400 K in 9 ps and then to 100 K, and relaxed it. r²SCAN at 500 eV (PAW, Γ point, dipole correction) then relaxed it for up to 12 steps, towards 0.12 eV/Å. Atoms tagged 0 stayed where the potentials put them, and those tagged 2 moved as one body. The undoped stacks' and crystalline oxides' values were calculated beforehand in the DFT code, with the same PAW files. A threshold shift is the vacuum step of a blank, which is the same stack with a layer of HfO₂, less this stack's. In trials with P alone, no chain of bonds joined the silica to the hafnia in 3 of 16 cells. The shift of such a cell is that of two separate faces with the oxide between them, and not of a bonded gate stack.", "check_against_measurements": "This method missed its check: for six elements, differences between mean shifts were 0.32 V off, where 0.25 was allowed and predicting no change gives 0.44. That supports a large change's direction, and not its size. The other quantities are unchecked. No measured shift was compared for P. No measured shift was compared for Zr.", "limits": "There is no silicon channel, gate metal or fixed charge, and the layer was put at the interface by hand. The potentials have no explicit long-range electrostatics. PET-MAD's energies favour large dipoles more than r²SCAN's do, so it probably exaggerates differences between layers. The slab's free faces can set its gap. The melt's height is fixed by an assumed volume for each oxide, which the added thickness mostly repeats.", "note": "This is one small glass. Its step scatters from glass to glass by 0.6 to 1.2 V, depending on the layer, so only the mean of many is a prediction. A state's shares are as the DFT code divides it among the atoms, and another division would give other shares.", "zero_of_the_shifts": "The blank only adds HfO₂ to HfO₂, which should shift nothing, yet its vacuum step lies 0.26 ± 0.05 V from that of the stack with no layer, for an unknown cause. So the zero of these shifts is unsure by about that much, and those from the blank were mostly more negative than the measured ones.", "threshold_shift_of_all_cells_V": {"mean": -0.347, "standard_error": 0.082, "cells": 127, "mean_from_the_stack_with_no_layer": -0.082}, "r2SCAN": {"vacuum_step_hafnia_less_silica_eV": -2.451, "slab_gap_eV": 3.714, "highest_filled_state_shares": {"Si": 0.04, "O": 0.95, "Hf": 0.0, "Zr": 0.01, "P": 0.0}, "lowest_empty_state_shares": {"Si": 0.0, "O": 0.38, "Hf": 0.61, "Zr": 0.0, "P": 0.0}, "threshold_shift_V": 0.943, "largest_force_left_eV_per_angstrom": 0.102, "dopants": {"P": {"effective_coordination_number": 3.96, "oxygen_bond_angstrom": 1.529, "share_of_its_oxygens_on_Si": 0.12, "share_of_its_oxygens_on_Hf": 0.44}, "Zr": {"effective_coordination_number": 5.12, "oxygen_bond_angstrom": 2.057, "share_of_its_oxygens_on_Si": 0.35, "share_of_its_oxygens_on_Hf": 0.3}}, "Si_O_Si_bridges": 42, "oxygens_on_one_Si": 12, "O_O_bonds": 0}, "structure_from_the_learned_potentials": {"cell_angstrom": [10.5, 10.5, 30.0], "elements": "Si O O O O O O Si O Si O O Si O Si Si O O O O O O O Si O Si Si Si O Si O O Si O Si O O O Si Si O O O O O O Si Si O O O O O O Si Si O O O O O Si Si O O O O Si O Si O Si O Hf Hf O Hf Hf Hf O O Hf Hf O O Hf Hf O Hf O O O O O O O Hf O Hf Hf O O O Hf O O O O O O Hf O O Hf O O O Hf O O O Hf O O O Hf O Hf O O O O O O O Hf Hf O Hf Hf O O O O O Zr O P O O Zr O Zr O O O O O O O Zr O O O P O P O P O", "tags": "00010101010100010110011010101001110000010110100111100011001011001011111012222121222122121121212221111221221122111111122222211221112121211221211111111111111111111111111111", "positions_angstrom": [[4.192, 7.309, 6.404], [10.113, 2.678, 7.08], [5.676, 0.878, 5.282], [4.553, 4.661, 12.229], [7.445, 2.252, 6.788], [4.203, 7.374, 12.302], [2.158, 2.069, 6.559], [5.384, 8.392, 11.791], [2.629, 6.923, 6.177], [1.84, 2.19, 12.741], [1.363, 6.406, 8.505], [2.516, 5.931, 10.917], [7.486, 5.762, 8.739], [6.693, 7.176, 8.626], [5.198, 10.013, 6.101], [8.588, 0.26, 9.949], [8.448, 8.192, 6.538], [7.691, 5.56, 10.337], [8.964, 7.882, 11.011], [10.499, 6.681, 6.137], [5.989, 3.708, 5.415], [3.618, 3.117, 10.378], [1.004, 8.076, 10.43], [3.377, 1.341, 7.355], [1.434, 1.394, 14.145], [1.363, 6.176, 6.877], [1.834, 1.896, 15.66], [5.959, 2.256, 6.165], [5.424, 9.9, 12.389], [1.162, 3.162, 7.241], [6.44, 9.789, 7.123], [8.577, 5.912, 12.817], [1.175, 6.461, 10.156], [9.962, 10.285, 10.683], [8.837, 1.728, 7.385], [5.156, 6.067, 6.045], [8.263, 9.516, 8.941], [6.666, 4.734, 7.785], [5.213, 7.354, 9.242], [9.017, 4.078, 16.062], [4.788, 8.552, 5.498], [5.654, 2.143, 11.619], [4.896, 6.025, 10.074], [4.737, 2.256, 7.265], [7.52, 0.462, 11.172], [1.644, 3.34, 8.796], [6.424, 5.077, 6.191], [6.291, 0.767, 12.178], [2.192, 3.502, 15.599], [1.048, 3.56, 12.679], [9.524, 3.827, 14.568], [8.926, 6.031, 8.055], [8.643, 1.626, 8.993], [3.774, 10.405, 6.771], [4.366, 3.099, 11.809], [8.019, 6.672, 11.524], [4.245, 7.67, 8.002], [7.83, 5.786, 5.69], [5.137, 8.644, 10.204], [1.404, 4.589, 6.554], [5.805, 2.019, 16.009], [10.286, 8.778, 11.231], [8.938, 6.659, 6.545], [8.978, 0.225, 6.773], [6.567, 1.192, 13.739], [2.813, 1.052, 8.852], [0.073, 5.66, 11.025], [2.353, 2.267, 9.842], [1.661, 1.61, 11.189], [4.015, 5.983, 11.442], [6.704, 7.505, 12.001], [8.029, 9.513, 7.331], [9.427, 1.614, 18.719], [9.586, 1.616, 24.291], [4.338, 9.449, 23.19], [0.84, 8.01, 24.714], [6.087, 1.614, 24.291], [0.744, 2.97, 18.658], [9.586, 6.865, 24.29], [2.372, 10.0, 18.979], [2.588, 8.332, 22.897], [7.836, 9.452, 23.193], [2.588, 6.862, 24.287], [4.356, 4.442, 21.115], [0.834, 5.569, 24.657], [0.837, 4.198, 23.188], [9.464, 5.541, 20.61], [7.832, 5.572, 24.663], [2.528, 0.659, 20.483], [0.859, 9.748, 21.077], [7.838, 2.764, 24.717], [0.653, 1.82, 16.849], [6.088, 3.084, 22.902], [6.464, 4.606, 18.722], [7.839, 8.013, 24.718], [4.337, 8.01, 24.716], [7.836, 4.202, 23.191], [7.795, 1.548, 20.583], [8.281, 8.386, 19.26], [6.194, 0.137, 20.365], [8.001, 9.578, 20.973], [2.588, 3.082, 22.896], [4.335, 2.761, 24.716], [4.37, 2.139, 17.56], [7.832, 0.322, 24.666], [9.575, 0.362, 22.706], [0.754, 1.839, 20.435], [10.349, 4.523, 16.934], [0.84, 2.76, 24.715], [2.583, 0.358, 22.705], [1.198, 8.475, 19.33], [2.334, 7.192, 20.276], [6.193, 8.95, 19.175], [2.625, 5.315, 20.357], [1.61, 7.805, 17.378], [7.628, 6.78, 20.453], [5.856, 1.565, 18.876], [0.838, 9.448, 23.189], [9.586, 8.336, 22.902], [6.083, 0.361, 22.706], [0.834, 0.319, 24.658], [4.337, 4.199, 23.189], [2.584, 5.608, 22.704], [9.524, 4.042, 19.304], [4.34, 10.297, 20.99], [6.088, 6.862, 24.29], [6.081, 5.611, 22.704], [6.104, 5.498, 20.647], [1.889, 4.669, 18.52], [10.029, 7.19, 19.681], [4.338, 0.319, 24.661], [10.464, 9.828, 15.832], [6.088, 8.335, 22.902], [2.899, 2.177, 19.054], [9.575, 5.612, 22.705], [7.825, 2.921, 19.052], [9.653, 0.548, 20.548], [9.587, 3.086, 22.902], [2.588, 1.612, 24.289], [9.362, 0.409, 16.984], [4.337, 5.568, 24.66], [9.92, 9.678, 18.96], [7.676, 4.262, 21.003], [0.823, 4.666, 21.062], [4.554, 5.965, 19.185], [6.118, 8.614, 17.021], [9.6, 7.242, 15.725], [2.901, 7.94, 16.487], [0.98, 6.132, 14.467], [4.465, 4.16, 17.351], [1.61, 5.22, 16.218], [7.85, 9.713, 17.575], [10.366, 5.062, 13.057], [8.222, 3.054, 17.038], [3.446, 2.384, 12.933], [3.235, 6.466, 16.211], [7.169, 7.74, 15.43], [8.001, 7.152, 17.652], [5.891, 10.096, 15.627], [7.966, 5.37, 15.947], [0.505, 8.356, 14.683], [8.061, 0.9, 15.562], [3.142, 1.223, 16.322], [0.139, 8.81, 12.831], [5.254, 5.319, 17.949], [2.475, 8.612, 15.177], [8.198, 6.874, 16.13], [5.662, 6.41, 17.036], [6.563, 0.929, 15.265], [4.052, 8.666, 17.147]]}, "structure_after_r2SCAN": {"cell_angstrom": [10.5, 10.5, 30.0], "elements": "Si O O O O O O Si O Si O O Si O Si Si O O O O O O O Si O Si Si Si O Si O O Si O Si O O O Si Si O O O O O O Si Si O O O O O O Si Si O O O O O Si Si O O O O Si O Si O Si O Hf Hf O Hf Hf Hf O O Hf Hf O O Hf Hf O Hf O O O O O O O Hf O Hf Hf O O O Hf O O O O O O Hf O O Hf O O O Hf O O O Hf O O O Hf O Hf O O O O O O O Hf Hf O Hf Hf O O O O O Zr O P O O Zr O Zr O O O O O O O Zr O O O P O P O P O", "tags": "00010101010100010110011010101001110000010110100111100011001011001011111012222121222122121121212221111221221122111111122222211221112121211221211111111111111111111111111111", "positions_angstrom": [[4.192, 7.309, 6.404], [10.113, 2.678, 7.08], [5.676, 0.878, 5.282], [4.641, 4.632, 12.188], [7.445, 2.252, 6.788], [4.324, 7.352, 12.33], [2.158, 2.069, 6.559], [5.438, 8.43, 11.774], [2.629, 6.923, 6.177], [2.029, 2.255, 12.69], [1.363, 6.406, 8.505], [2.55, 5.954, 10.992], [7.486, 5.762, 8.739], [6.693, 7.176, 8.626], [5.198, 10.013, 6.101], [8.655, 0.253, 9.904], [8.448, 8.192, 6.538], [7.697, 5.58, 10.346], [9.051, 7.874, 10.837], [10.499, 6.681, 6.137], [5.989, 3.708, 5.415], [3.647, 3.166, 10.3], [1.102, 8.056, 10.424], [3.377, 1.341, 7.355], [1.605, 1.396, 14.03], [1.363, 6.176, 6.877], [2.092, 1.793, 15.526], [5.959, 2.256, 6.165], [5.461, 9.959, 12.332], [1.162, 3.162, 7.241], [6.44, 9.789, 7.123], [8.728, 6.072, 12.768], [1.252, 6.45, 10.127], [10.075, 10.293, 10.556], [8.837, 1.728, 7.385], [5.156, 6.067, 6.045], [8.263, 9.516, 8.941], [6.666, 4.734, 7.785], [5.213, 7.354, 9.242], [9.164, 4.17, 15.695], [4.788, 8.552, 5.498], [5.743, 2.131, 11.328], [4.898, 6.021, 10.063], [4.737, 2.256, 7.265], [7.628, 0.397, 11.146], [1.644, 3.34, 8.796], [6.424, 5.077, 6.191], [6.344, 0.793, 12.01], [2.631, 3.37, 15.636], [1.434, 3.721, 12.824], [9.503, 3.8, 14.191], [8.926, 6.031, 8.055], [8.643, 1.626, 8.993], [3.774, 10.405, 6.771], [4.489, 3.094, 11.668], [8.083, 6.743, 11.467], [4.245, 7.67, 8.002], [7.83, 5.786, 5.69], [5.122, 8.644, 10.2], [1.404, 4.589, 6.554], [5.941, 2.204, 15.698], [10.344, 8.786, 11.121], [8.938, 6.659, 6.545], [8.978, 0.225, 6.773], [6.692, 1.382, 13.484], [2.813, 1.052, 8.852], [0.123, 5.568, 10.871], [2.378, 2.295, 9.81], [1.66, 1.73, 11.174], [4.074, 5.979, 11.459], [6.809, 7.624, 11.957], [8.029, 9.513, 7.331], [9.581, 1.935, 18.352], [9.758, 2.001, 23.876], [4.51, 9.835, 22.775], [1.012, 8.396, 24.299], [6.259, 2.0, 23.876], [0.904, 3.216, 18.268], [9.758, 7.251, 23.875], [2.596, 10.313, 18.607], [2.76, 8.718, 22.482], [8.008, 9.838, 22.778], [2.76, 7.248, 23.872], [4.532, 4.835, 20.697], [1.006, 5.955, 24.241], [1.009, 4.584, 22.773], [9.647, 5.863, 20.193], [8.004, 5.957, 24.248], [2.689, 0.99, 20.093], [1.045, 10.088, 20.675], [8.01, 3.15, 24.302], [0.887, 1.812, 16.653], [6.26, 3.47, 22.487], [6.648, 4.934, 18.326], [8.01, 8.399, 24.302], [4.508, 8.396, 24.301], [8.008, 4.587, 22.776], [7.928, 1.86, 20.179], [8.488, 8.684, 18.931], [6.33, 0.436, 19.938], [8.179, 9.918, 20.579], [2.759, 3.468, 22.481], [4.507, 3.147, 24.3], [4.464, 2.379, 17.14], [8.004, 0.708, 24.251], [9.747, 0.748, 22.291], [0.901, 2.162, 20.085], [10.616, 4.396, 16.472], [1.012, 3.146, 24.3], [2.755, 0.744, 22.29], [1.404, 8.806, 18.92], [2.547, 7.526, 19.86], [6.354, 9.218, 18.805], [2.8, 5.653, 19.919], [1.833, 8.144, 17.008], [7.84, 7.131, 20.169], [5.904, 1.844, 18.511], [1.01, 9.834, 22.774], [9.758, 8.722, 22.487], [6.254, 0.747, 22.29], [1.006, 0.705, 24.243], [4.509, 4.585, 22.774], [2.756, 5.993, 22.289], [9.683, 4.377, 18.881], [4.499, 10.599, 20.616], [6.259, 7.248, 23.875], [6.253, 5.996, 22.289], [6.285, 5.888, 20.218], [2.015, 5.0, 18.094], [10.234, 7.506, 19.274], [4.51, 0.705, 24.246], [10.623, 9.982, 15.536], [6.26, 8.721, 22.487], [2.995, 2.517, 18.673], [9.747, 5.997, 22.29], [7.979, 3.256, 18.694], [9.81, 0.884, 20.154], [9.759, 3.472, 22.487], [2.759, 1.998, 23.873], [9.556, 0.592, 16.673], [4.509, 5.954, 24.245], [10.119, 9.999, 18.589], [7.836, 4.618, 20.59], [1.006, 5.018, 20.648], [4.77, 6.333, 18.714], [6.334, 8.762, 16.676], [9.975, 7.39, 15.914], [3.097, 8.126, 16.102], [1.05, 6.17, 14.277], [4.625, 4.427, 17.002], [1.914, 5.206, 15.894], [8.066, 9.865, 17.246], [10.476, 5.085, 12.856], [8.281, 3.276, 16.7], [3.654, 2.286, 12.802], [3.349, 6.623, 15.883], [7.629, 7.986, 15.177], [8.046, 7.276, 17.472], [6.098, 10.264, 15.34], [8.301, 5.584, 15.662], [0.66, 8.418, 14.525], [8.225, 1.118, 15.288], [3.383, 1.059, 16.138], [0.126, 8.831, 12.725], [5.442, 5.595, 17.509], [2.672, 8.735, 14.761], [8.508, 7.059, 15.993], [5.848, 6.593, 16.489], [6.732, 1.112, 14.993], [4.278, 8.802, 16.74]]}, "run_times": ["melt and quench of 2 cells with the learned potential PET-MAD, 64 runs (170 atoms): 2,089 to 5,265 s each on 4 vCPUs (AMD EPYC, Intel Xeon).", "r²SCAN relaxation, 128 runs (170 atoms): 126 to 1,198 s each on 16 vCPUs (AMD EPYC, Intel Xeon).", "HSE06 single point, 4 runs (170 atoms): 763 to 935 s each on 16 vCPUs (Intel Xeon)."]}